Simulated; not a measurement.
{"formula": "TlPu2O2", "space_group": "I4/mmm", "property": "magnetic ordering temperature, exchange couplings and magnons", "method": {"name": "r²SCAN linear response, with a classical Monte Carlo", "program": "The DFT code and UppASD 6.0.2", "known_error": "Our tests had too few crystals with such spins to give its error, but a weak ferromagnet's temperature can be over ten times too high."}, "notes": ["These values belong to the calculated collinear order, which may well not be the real one, and another order would have others.", "The spins are turned slightly, with all the electrons free to relax, and the energy is mapped on E = −Σ J e·e over pairs of unit vectors, so a positive J favours parallel spins.", "The response is on a k-mesh of 560 points, with 112 empty bands and a smearing of 0.1 eV.", "The Curie–Weiss temperature is much rougher than an ordering temperature, and can have the wrong sign where couplings compete.", "The remaining notes are on the crystal's structure and ground state.", "A partly filled 5f shell has several states in r²SCAN, and a calculation can end in one that is up to 0.1 eV per atom above the lowest, with another gap and another ranking of the magnetic orders. In our tests, r²SCAN's volumes for metals with moments on plutonium ran from 6% too small to 10% too large.", "The ground state's moments on plutonium are the spins alone, without the orbital moments that spin–orbit coupling brings. The real moments on plutonium, and their order, may be quite different, and in many such metals they vanish.", "DFT can miss strong correlation in the 5f bands of plutonium, so the real states at the Fermi level may be quite different.", "Without a U, r²SCAN can turn an insulating oxide or halide with moments into a metal.", "r²SCAN can give a metal moments that are too large, or that the real one lacks, and can choose the wrong order."], "caution": "Some of these results are doubtful; see the notes after them.", "structure": {"cell": {"a": 3.938, "c": 13.38}, "sites": [["Tl", "2a", 0, 0, 0], ["Pu", "4e", 0, 0, 0.3398], ["O", "4d", 0, 0.5, 0.25]], "relaxed_in": "r²SCAN", "starting_structure": "a guess, made by putting other elements into another crystal's structure, and relaxing or resizing it with learned potentials"}, "values": {"neel_temperature_K": null}, "ground_state": {"method": "r²SCAN", "program": "dft", "energy_above_hull_meV_per_atom": 11, "magnetic_order": "antiferromagnetic", "kind_of_order_is_decided_in_this_method": false}, "notes_on_the_results": {"notes": ["Because of the f moments of Pu, none of the figures below is given as a value.", "An oxide or a halide without a gap is often a false metal, whose couplings can be far from the real crystal's.", "In this calculation it is a metal. Its spins are Pu 5.01 μB, with what they induce around them. Spin–orbit coupling is left out, and the functional describes the f moments of Pu badly, so what follows may be far from the truth.", "The chief couplings in meV, each with the first atom's number of such neighbours and how their spins lie: Pu–Pu +2.60 (2 at 3.68 Å, parallel), +1.44 (2 at 3.68 Å, opposed), +7.54 (2 at 3.94 Å, parallel), +4.92 (2 at 3.94 Å, opposed), −3.56 (4 at 5.57 Å, opposed), −4.92 (3 at 5.82 Å, 33% opposed), −1.41 (1 at 5.82 Å, opposed), −1.65 (6 at 6.67 Å, 67% opposed), −0.62 (2 at 6.67 Å, parallel), −1.92 (4 at 7.03 Å, opposed). They are chosen by strength, number and nearness, and the strongest left out is Pu–Pu −2.43 (1 at 4.29 Å, parallel).", "All of one atom's couplings add up to: Pu +35.6 meV. In such a sum each counts as positive where it favours this order. The model fades them out between 7 and 14 Å, and each sum is of the faded ones, though the chief couplings are given whole. Couplings that aren't listed change these sums markedly. Pairs that the crystal's symmetry relates have different couplings in this order, which no Heisenberg model on a rigid lattice would give. One cause may be that the order strains the cell, so that the pairs' lengths differ from those listed by up to 0.05 Å. The couplings are therefore averaged, and then add up to: Pu +21.8 meV. In the model, parallel spins lie 26 meV per spin above this order, with the structure held.", "Cooled in UppASD, the model ends in another collinear order, 11 meV per spin below this order. That gain is 49.9% of the cooled state's energy. In that state the Pu–Pu pairs at 3.94 Å that are opposed in this order have a mean cosine of +1.00, and the Pu–Pu pairs at 5.57 Å that are opposed in this order have a mean cosine of +1.00. That is for the averaged couplings. With those that were calculated, a small turn lowers this order's energy markedly, so a canted state or another order may lie lower.", "In a classical Monte Carlo (UppASD) the cooled state orders at 115 K, against 169 K in mean field. That state isn't the collinear order that was calculated. Couplings from small turns may not hold so far from the calculated order, so they suggest only that turning some spins would lower it. The Curie–Weiss temperature is −118 K.", "The remaining notes are on the crystal's structure and ground state.", "The magnetic order is undecided, since the lowest states are too close to rank with confidence.", "In its magnetic order, a distortion strains the crystal by up to 0.4% and shifts atoms by up to 0.02 Å, which is averaged out in the structure that is given."]}, "run_times": {"this_property": ["r²SCAN single point (10 atoms, 80 k-points, spin-polarised, light settings): 44 s on 4 vCPUs (AMD EPYC).", "r²SCAN single point with exchange couplings (10 atoms, 560 k-points, spin-polarised): 42 min on 16 vCPUs (AMD EPYC).", "UppASD, classical Heisenberg Monte Carlo temperature scan with the model's ground state (4 spins and 432 couplings per cell, supercells of some thousands of spins): 29 s on 16 vCPUs (AMD EPYC).", "Together these used 11 vCPU-hours."]}}